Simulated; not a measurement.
{"formula": "Rh2VGa", "space_group": "I4/mmm", "property": "relaxed structure and formation energy", "method": {"name": "r²SCAN", "program": "dft", "known_error": "On magnetic metals in our tests, it missed measured formation enthalpies by 0.08 eV per atom and volumes by 2% on average. Its competing phases and elements may have used any of our builds. Put on one zero, their energies agreed within 0.13 meV per atom in nine of ten, but about one magnetic run in fifty ended in another state."}, "notes": ["A learned potential took the relaxation's first steps, and DFT finished it. No distortion of lower symmetry was looked for, except any that an order of spins or orbitals brings, so the crystal may be unstable against one.", "The hull is built from a list of measured and predicted phases of these elements, in the same method. Most of those were relaxed by a learned potential and then loosely by DFT, which in a few left the potential's cell as it was.", "In our tests the cohesive energies of 22 transition metals missed by 0.4 eV per atom on average, and a compound carries its elements' errors in proportion.", "The states at the Fermi level are averaged over about 0.1 eV.", "The formation energy is relative to fcc Rh, bcc V and α-Ga.", "r²SCAN can give a metal moments that are too large, or that the real one lacks, and can choose the wrong order."], "caution": "Some of these results are doubtful; see the notes after them.", "values": {"formation_energy_eV_per_atom": -0.624, "energy_above_hull_meV_per_atom": 0, "cohesive_energy_eV_per_atom": 5.22, "band_gap_eV": 0.0, "states_at_fermi_level_per_eV_per_atom": 0.39, "unenhanced_sommerfeld_coefficient_mJ_per_K2_per_mol_of_atoms": 0.92, "density_g_per_cm3": 9.99, "volume_Å3_per_atom": 13.56, "magnetic_order": "ferromagnetic", "kind_of_order_is_decided_in_this_method": true, "net_moment_μB_per_formula_unit": 0.46, "dimensions_of_bonding": 3, "is_polar": false, "nearest_neighbours_Å": {"Rh–Ga": 2.63, "Rh–V": 2.63}, "neighbours": {"Rh": "4 V at 2.63 Å, 4 Ga at 2.63 Å and 4 Rh at 2.79 Å [cuboctahedron]", "V": "8 Rh at 2.63 Å and 4 Ga at 2.79 Å [cuboctahedron]", "Ga": "8 Rh at 2.63 Å and 4 V at 2.79 Å [cuboctahedron]"}, "shortest_distances_of_other_pairs_Å": {"V–V": 3.95, "Ga–Ga": 3.95}, "lowest_mixture_of_other_formulas": [{"formula": "V5Rh6Ga", "space_group": "Immm", "share_of_atoms": 0.6, "formation_energy_eV_per_atom": -0.504, "structure_is_from": "Alexandria"}, {"formula": "RhGa", "space_group": "Pm-3m", "share_of_atoms": 0.4, "formation_energy_eV_per_atom": -0.727, "structure_is_from": "the Materials Project"}], "energy_above_that_mixture_meV_per_atom": -31}, "structure": {"cell": {"a": 3.952, "c": 6.948}, "sites": [["Rh", "4d", 0, 0.5, 0.25], ["V", "2a", 0, 0, 0], ["Ga", "2b", 0, 0, 0.5]], "relaxed_in": "r²SCAN", "before_relaxation": {"source": "a calculated one from the Open Quantum Materials Database", "space_group": "I4/mmm", "cell": {"a": 3.961, "c": 7.052}, "sites": [["Rh", "4d", 0, 0.5, 0.25], ["V", "2a", 0, 0, 0], ["Ga", "2b", 0, 0, 0.5]]}}, "notes_on_the_results": {"notes": ["Learned potentials relaxed some other structures of this formula and put them higher, and DFT didn't calculate them, so one may still be lower. The nearest is in space group Fm-3m, and is estimated to lie about 40 meV per atom higher.", "The relaxed crystal is itself among the listed phases, one from OQMD.", "In its magnetic order, a distortion shifts atoms by up to 0.01 Å, which is averaged out in the structure that is given."]}, "run_times": {"relaxation_and_ground_state": ["The learned potential PET-OMat, first guess at the structure, which DFT may not use (4 atoms): 7 s on 4 vCPUs (Intel Xeon).", "r²SCAN single point, 12 runs: from 7 s (4 atoms, 200 k-points, spin-polarised) to 45 s (16 atoms, 147 k-points, spin-polarised, light settings) on 4 vCPUs (AMD EPYC), summing to 3.1 min.", "r²SCAN single point, 6 runs (spin-polarised): from 18 s (16 atoms, 216 k-points, light settings) to 92 s (16 atoms, 1,152 k-points) on 16 vCPUs (AMD EPYC), summing to 3.5 min.", "r²SCAN relaxation, 2 runs (4 atoms, 800 k-points, 5 steps): 11 s and 20 s (spin-polarised) on 4 vCPUs (AMD EPYC).", "r²SCAN relaxation, 9 runs: from 12 s (8 atoms, 405 k-points, spin-polarised, 6 steps) to 1.7 min (16 atoms, 1,152 k-points, spin-polarised, 5 steps) on 16 vCPUs (AMD EPYC), summing to 4.3 min.", "r²SCAN single point with band energies (16 atoms, 400 k-points, bands at 111 k-points, spin-polarised): 35 s on 16 vCPUs (AMD EPYC).", "Together these used 2.5 vCPU-hours."]}}